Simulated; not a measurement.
{"formula": "Ba3InGaSn2", "space_group": "Imm2", "property": "surface energy and work function", "of": {"face": "(0 1 1)", "terminations": ["Ba, with Sn at 0.92 Å and Ga at 1.28 Å beneath it as cut", "Ba, with Ba at 0.91 Å and Sn at 1.82 Å beneath it as cut"]}, "method": {"name": "r²SCAN on a slab", "program": "dft", "known_error": "In our r²SCAN tests, work functions were 0.2 eV too low on average and up to 0.7 (37 faces of 16 crystals), and five elements' mean surface energies within 21% of measurement; compounds' are untested."}, "notes": ["The surface stress is rough: in our test on one face of a metal, it went from 0.8 to 1.9 N/m with the mesh and the thickness.", "The cut breaks 11.9 Ba–Sn (3.63 to 3.99 Å), 7.9 Ba–Ba (4.53 to 4.54 Å), 5.9 Ba–Ga (3.57 to 3.75 Å) and 5.9 Ba–In (3.69 to 3.75 Å) bonds per nm², for the two new faces together.", "The slab's two sides differ, so its energy and stress are their means, and any pair of numbers is in the order of the terminations.", "The slab is bare and stoichiometric. A learned potential (PET-OMat) chose its cut and starting positions, from which r²SCAN relaxed it, with its middle held. A reconstruction may have been missed, and no other thickness was tried.", "The values leave out spin–orbit coupling."], "structure": {"cell": {"a": 4.677, "b": 5.259, "c": 20.936}, "sites": [["Ba", "2a", 0, 0, 0], ["Ba", "2a", 0, 0, 0.3634], ["Ba", "2b", 0, 0.5, 0.6776], ["In", "2b", 0, 0.5, 0.24], ["Ga", "2b", 0, 0.5, 0.1152], ["Sn", "2a", 0, 0, 0.5435], ["Sn", "2a", 0, 0, 0.8207]], "relaxed_in": "r²SCAN", "starting_structure": "a calculated one from the Open Quantum Materials Database", "slab": {"atoms": 21, "thickness_A": 15.3, "surface_cell": {"a": 4.68, "b": 11.04, "gamma": 77.8}}}, "values": {"mean_surface_energy_J_per_m2": 0.72, "work_function_eV": [2.35, 2.35], "mean_tensile_surface_stress_averaged_over_directions_N_per_m": 0.3, "outer_atoms_move_out_from_slab_middle_A": [{"Ba": -0.21}, {"Ba": -0.38}]}, "ground_state": {"method": "r²SCAN", "program": "dft", "energy_above_hull_meV_per_atom": 15, "magnetic_order": "none"}, "notes_on_the_results": {"notes": ["Another cut of this face gives 0.72 J/m², as the mean of its two sides."]}, "run_times": {"this_property": ["The learned potential PET-OMat, first guess at the structure, which DFT may not use (7 atoms): 9 s on 4 vCPUs (AMD EPYC).", "The learned potential PET-OMat, screening and relaxations of candidate slabs, 3 runs (at most 112 atoms): from 50 s (1 face) to 2.2 min (13 faces) on 16 vCPUs (AMD EPYC), summing to 4.0 min.", "r²SCAN relaxation in a fixed cell, 5 runs (cell with vacuum): from 54 s (14 atoms, 56 k-points, 5 steps) to 2.4 min (21 atoms, 32 k-points, 6 steps) on 16 vCPUs (Intel Xeon), summing to 8.6 min.", "r²SCAN single point, 8 runs: from 19 s (14 atoms, 132 k-points, cell with vacuum) to 2.4 min (21 atoms, 60 k-points, cell with vacuum) on 16 vCPUs, summing to 13 min.", "Together these used 6.7 vCPU-hours.", "These runs were for 5 cuts of its faces together."]}}